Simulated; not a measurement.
{"formula": "SrPd3Te", "space_group": "I4mm", "property": "band gap", "method": {"name": "HSE06, without phonons or spin–orbit coupling", "program": "dft", "known_error": "In our tests HSE06 closed several narrow gaps, of up to 0.3 eV, and an optical one of 0.75 eV. A zero can also be false where the real crystal has a lower symmetry."}, "notes": ["The calculation keeps the crystal's symmetry, so it could miss a gap that needs orbitals or charges to order, or atoms to pair."], "structure": {"cell": {"a": 4.446, "c": 10.999}, "sites": [["Sr", "2a", 0, 0, 0], ["Pd", "2a", 0, 0, 0.4071], ["Pd", "4b", 0, 0.5, 0.2631], ["Te", "2a", 0, 0, 0.6389]], "relaxed_in": "r²SCAN", "starting_structure": "a calculated one from the Alexandria database"}, "values": {"band_gap_eV": 0.0, "band_gap_with_spin_orbit_eV": null}, "ground_state": {"method": "r²SCAN", "program": "dft", "energy_above_hull_meV_per_atom": 175, "band_gap_eV": 0.0, "band_gap_with_spin_orbit_eV": 0.0, "magnetic_order": "none"}, "notes_on_the_results": {"notes": ["HSE06 with spin–orbit coupling wasn't run, since so plain a metal would have no gap with it either."]}, "run_times": {"this_property": ["HSE06 single point with band energies (5 atoms, 147 k-points, bands at 10 k-points): 37 s on 16 vCPUs (AMD EPYC).", "HSE06 single point (5 atoms, 147 k-points): 13 s on 16 vCPUs (AMD EPYC).", "Together these used 13 vCPU-minutes."]}}